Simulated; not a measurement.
{"material": "amorphous In₀.₈La₀.₂O₁.₅ on 4H-SiC", "family": "amorphous insulators on GaN and silicon carbide", "design": {"channel": "4H-SiC", "host": "In", "guest": "La", "share": 0.2, "nitrogen": 0}, "what": "one periodic stack of amorphous In₀.₈La₀.₂O₁.₅ and 4H-SiC(0001), with two interfaces", "formula": "In32La8C120H24O72Si120", "method": "Quenched from the melt with the learned potential PET-MAD, and partly relaxed in r²SCAN with the channel's inner planes held. The barriers use this stack's line-up, HSE06 edges for the channel, and dielectric-dependent PBE0 edges for the vibrating glass. The channel is two mirrored halves, whose backs are capped with hydrogen and face each other across a gap.", "check_against_measurements": {"summary": "Barriers for holes were compared with 18 photoemission values from three groups, mostly of simple oxides on GaN. A change of insulator within one group's values was 0.63 eV off, against 1.03 eV for predicting no change, but among the metal oxides alone it was hardly better than predicting no change. Barriers for electrons failed the same check (1.6 eV off, no better than no change), and oxynitrides, the interface's own dipole and the other properties are unchecked.", "properties": {"barrier for holes": {"bar": "missed, with an error in a change of 0.63 eV, where 0.5 was allowed and predicting no change gives 1.03", "least_change_taken_as_resolved": "0.65 eV"}}, "failed": {"barrier for electrons": "an error in a change of 1.63 eV, against a bar of 0.50 and 1.60 for predicting no change"}}, "known_limit": "Against 12 measured cases on GaN and SiC, ten of this method's conduction edges were within about 0.8 eV, as often high as low. MgO's was about 3 eV too low, and that of an oxide of Al and Ti 1.5 eV too high. So a change in the barrier for electrons between insulators was no better than predicting none.", "caveats": ["By our own rule, a cell is partly crystallised if its cations' strongest Bragg peak is over half a perfect crystal's. Glassy ones have 0.15 to 0.4 of it, and some lie between.", "The hybrid's gaps of these glasses can miss those of real films by about 2 eV either way. Silica's is 9.9 eV against a measured 8.9 (Afanas'ev and Stesmans, 2000), and MgO's barriers on GaN are 2.3 eV for holes and 0.1 for electrons, against a measured 1.2 and 2.8 (Supardan and colleagues, 2019)."], "quench_ps": 13.8, "partly_crystallised": false, "strongest_bragg_peak_of_the_cations": 0.386, "barriers_ev": {"electrons": -1.777, "holes": 1.822}, "r2scan_gap_at_one_k_point_ev": 0.055, "largest_force_left_ev_angstrom": 0.101, "structure_from_learned_potential": {"lattice_angstrom": [[9.228, 5.328, 0.0], [-9.228, 5.328, 0.0], [0.0, 0.0, 46.557]], "sites_fractional": [["Si", 0.9978, 0.5008, 0.5903], ["Si", 0.163, 0.8335, 0.5888], ["Si", 0.9969, 0.0006, 0.5885], ["Si", 0.1649, 0.3342, 0.5893], ["Si", 0.3296, 0.6671, 0.5893], ["Si", 0.3304, 0.1675, 0.5891], ["Si", 0.4986, 0.5004, 0.5894], ["Si", 0.6657, 0.8358, 0.589], ["Si", 0.4973, 0.001, 0.5895], ["Si", 0.6645, 0.3326, 0.5899], ["Si", 0.8287, 0.6637, 0.5889], ["Si", 0.8293, 0.1654, 0.5872], ["C", 0.1638, 0.6669, 0.5754], ["C", 0.3307, 0.0001, 0.5754], ["C", 0.1633, 0.1671, 0.5753], ["C", 0.3316, 0.5, 0.5759], ["C", 0.4974, 0.834, 0.5757], ["C", 0.4993, 0.3345, 0.5757], ["C", 0.664, 0.6667, 0.5755], ["C", 0.832, 0.0003, 0.5745], ["C", 0.6634, 0.1669, 0.5751], ["C", 0.8306, 0.4986, 0.5757], ["C", 0.9958, 0.8329, 0.5755], ["C", 0.9987, 0.334, 0.5756], ["Si", 0.1661, 0.6666, 0.535], ["Si", 0.333, 0.9998, 0.5349], ["Si", 0.1659, 0.1668, 0.5348], ["Si", 0.333, 0.4999, 0.535], ["Si", 0.4993, 0.8335, 0.5351], ["Si", 0.5003, 0.3338, 0.5351], ["Si", 0.666, 0.6664, 0.5349], ["Si", 0.8332, 0.9999, 0.5344], ["Si", 0.6657, 0.1667, 0.5347], ["Si", 0.8328, 0.4995, 0.5351], ["Si", 0.9992, 0.8332, 0.5348], ["Si", 0.0001, 0.3338, 0.5349], ["C", 0.1667, 0.5, 0.5211], ["C", 0.3333, 0.8333, 0.5211], ["C", 0.1667, 1.0, 0.5211], ["C", 0.3333, 0.3333, 0.5211], ["C", 0.5, 0.6667, 0.5211], ["C", 0.5, 0.1667, 0.5211], ["C", 0.6667, 0.5, 0.5211], ["C", 0.8333, 0.8333, 0.5211], ["C", 0.6667, 1.0, 0.5211], ["C", 0.8333, 0.3333, 0.5211], ["C", 0.0, 0.6667, 0.5211], ["C", 0.0, 0.1667, 0.5211], ["Si", 0.1667, 0.5, 0.4804], ["Si", 0.3333, 0.8333, 0.4804], ["Si", 0.1667, 1.0, 0.4804], ["Si", 0.3333, 0.3333, 0.4804], ["Si", 0.5, 0.6667, 0.4804], ["Si", 0.5, 0.1667, 0.4804], ["Si", 0.6667, 0.5, 0.4804], ["Si", 0.8333, 0.8333, 0.4804], ["Si", 0.6667, 1.0, 0.4804], ["Si", 0.8333, 0.3333, 0.4804], ["Si", 0.0, 0.6667, 0.4804], ["Si", 0.0, 0.1667, 0.4804], ["C", 0.1667, 0.6667, 0.4669], ["C", 0.3333, 0.0, 0.4669], ["C", 0.1667, 0.1667, 0.4669], ["C", 0.3333, 0.5, 0.4669], ["C", 0.5, 0.8333, 0.4669], ["C", 0.5, 0.3333, 0.4669], ["C", 0.6667, 0.6667, 0.4669], ["C", 0.8333, 0.0, 0.4669], ["C", 0.6667, 0.1667, 0.4669], ["C", 0.8333, 0.5, 0.4669], ["C", 0.0, 0.8333, 0.4669], ["C", 0.0, 0.3333, 0.4669], ["Si", 0.1667, 0.6667, 0.4264], ["Si", 0.3333, 0.0, 0.4264], ["Si", 0.1667, 0.1667, 0.4264], ["Si", 0.3333, 0.5, 0.4264], ["Si", 0.5, 0.8333, 0.4264], ["Si", 0.5, 0.3333, 0.4264], ["Si", 0.6667, 0.6667, 0.4264], ["Si", 0.8333, 0.0, 0.4264], ["Si", 0.6667, 0.1667, 0.4264], ["Si", 0.8333, 0.5, 0.4264], ["Si", 0.0, 0.8333, 0.4264], ["Si", 0.0, 0.3333, 0.4264], ["C", 1.0, 0.5, 0.413], ["C", 0.1667, 0.8333, 0.413], ["C", 0.0, 0.0, 0.413], ["C", 0.1667, 0.3333, 0.413], ["C", 0.3333, 0.6667, 0.413], ["C", 0.3333, 0.1667, 0.413], ["C", 0.5, 0.5, 0.413], ["C", 0.6667, 0.8333, 0.413], ["C", 0.5, 1.0, 0.413], ["C", 0.6667, 0.3333, 0.413], ["C", 0.8333, 0.6667, 0.413], ["C", 0.8333, 0.1667, 0.413], ["Si", 1.0, 0.5, 0.3723], ["Si", 0.1667, 0.8333, 0.3723], ["Si", 0.0, 0.0, 0.3723], ["Si", 0.1667, 0.3333, 0.3723], ["Si", 0.3333, 0.6667, 0.3723], ["Si", 0.3333, 0.1667, 0.3723], ["Si", 0.5, 0.5, 0.3723], ["Si", 0.6667, 0.8333, 0.3723], ["Si", 0.5, 1.0, 0.3723], ["Si", 0.6667, 0.3333, 0.3723], ["Si", 0.8333, 0.6667, 0.3723], ["Si", 0.8333, 0.1667, 0.3723], ["C", 0.1667, 0.6667, 0.3587], ["C", 0.3333, 0.0, 0.3587], ["C", 0.1667, 0.1667, 0.3587], ["C", 0.3333, 0.5, 0.3587], ["C", 0.5, 0.8333, 0.3587], ["C", 0.5, 0.3333, 0.3587], ["C", 0.6667, 0.6667, 0.3587], ["C", 0.8333, 0.0, 0.3587], ["C", 0.6667, 0.1667, 0.3587], ["C", 0.8333, 0.5, 0.3587], ["C", 0.0, 0.8333, 0.3587], ["C", 0.0, 0.3333, 0.3587], ["H", 0.1667, 0.6667, 0.3358], ["H", 0.3333, 0.0, 0.3358], ["H", 0.1667, 0.1667, 0.3358], ["H", 0.3333, 0.5, 0.3358], ["H", 0.5, 0.8333, 0.3358], ["H", 0.5, 0.3333, 0.3358], ["H", 0.6667, 0.6667, 0.3358], ["H", 0.8333, 0.0, 0.3358], ["H", 0.6667, 0.1667, 0.3358], ["H", 0.8333, 0.5, 0.3358], ["H", 0.0, 0.8333, 0.3358], ["H", 0.0, 0.3333, 0.3358], ["Si", 0.005, 0.5058, 0.998], ["Si", 0.1696, 0.8379, 0.9987], ["Si", 0.0005, 0.0031, 0.9985], ["Si", 0.1731, 0.3404, 0.0002], ["Si", 0.3369, 0.6704, 0.9999], ["Si", 0.3372, 0.1718, 0.9967], ["Si", 0.5036, 0.5041, 0.9988], ["Si", 0.6682, 0.8359, 0.0018], ["Si", 0.5054, 0.0026, 0.9994], ["Si", 0.6701, 0.3363, 0.9982], ["Si", 0.8376, 0.6735, 0.9999], ["Si", 0.8384, 0.1734, 0.0001], ["C", 0.1686, 0.6704, 0.0134], ["C", 0.3378, 0.0052, 0.0124], ["C", 0.1694, 0.1694, 0.0125], ["C", 0.3383, 0.5042, 0.0142], ["C", 0.5026, 0.8365, 0.0145], ["C", 0.5029, 0.336, 0.0126], ["C", 0.669, 0.6695, 0.0139], ["C", 0.8369, 0.0056, 0.0142], ["C", 0.6708, 0.1709, 0.0135], ["C", 0.8367, 0.5037, 0.0127], ["C", 0.0035, 0.8391, 0.0136], ["C", 0.0041, 0.3389, 0.0133], ["Si", 0.1665, 0.6671, 0.0534], ["Si", 0.3341, 0.0012, 0.053], ["Si", 0.1673, 0.1667, 0.0531], ["Si", 0.3343, 0.5006, 0.0539], ["Si", 0.5004, 0.8339, 0.0542], ["Si", 0.5002, 0.3333, 0.053], ["Si", 0.6667, 0.6669, 0.054], ["Si", 0.8339, 0.0008, 0.0541], ["Si", 0.6672, 0.1675, 0.0536], ["Si", 0.834, 0.5005, 0.0532], ["Si", 0.0009, 0.8345, 0.0536], ["Si", 0.0006, 0.3345, 0.0536], ["C", 0.1667, 0.5, 0.0675], ["C", 0.3333, 0.8333, 0.0675], ["C", 0.1667, 1.0, 0.0675], ["C", 0.3333, 0.3333, 0.0675], ["C", 0.5, 0.6667, 0.0675], ["C", 0.5, 0.1667, 0.0675], ["C", 0.6667, 0.5, 0.0675], ["C", 0.8333, 0.8333, 0.0675], ["C", 0.6667, 1.0, 0.0675], ["C", 0.8333, 0.3333, 0.0675], ["C", 0.0, 0.6667, 0.0675], ["C", 0.0, 0.1667, 0.0675], ["Si", 0.1667, 0.5, 0.1082], ["Si", 0.3333, 0.8333, 0.1082], ["Si", 0.1667, 1.0, 0.1082], ["Si", 0.3333, 0.3333, 0.1082], ["Si", 0.5, 0.6667, 0.1082], ["Si", 0.5, 0.1667, 0.1082], ["Si", 0.6667, 0.5, 0.1082], ["Si", 0.8333, 0.8333, 0.1082], ["Si", 0.6667, 1.0, 0.1082], ["Si", 0.8333, 0.3333, 0.1082], ["Si", 0.0, 0.6667, 0.1082], ["Si", 0.0, 0.1667, 0.1082], ["C", 0.1667, 0.6667, 0.1217], ["C", 0.3333, 0.0, 0.1217], ["C", 0.1667, 0.1667, 0.1217], ["C", 0.3333, 0.5, 0.1217], ["C", 0.5, 0.8333, 0.1217], ["C", 0.5, 0.3333, 0.1217], ["C", 0.6667, 0.6667, 0.1217], ["C", 0.8333, 0.0, 0.1217], ["C", 0.6667, 0.1667, 0.1217], ["C", 0.8333, 0.5, 0.1217], ["C", 0.0, 0.8333, 0.1217], ["C", 0.0, 0.3333, 0.1217], ["Si", 0.1667, 0.6667, 0.1623], ["Si", 0.3333, 0.0, 0.1623], ["Si", 0.1667, 0.1667, 0.1623], ["Si", 0.3333, 0.5, 0.1623], ["Si", 0.5, 0.8333, 0.1623], ["Si", 0.5, 0.3333, 0.1623], ["Si", 0.6667, 0.6667, 0.1623], ["Si", 0.8333, 0.0, 0.1623], ["Si", 0.6667, 0.1667, 0.1623], ["Si", 0.8333, 0.5, 0.1623], ["Si", 0.0, 0.8333, 0.1623], ["Si", 0.0, 0.3333, 0.1623], ["C", 1.0, 0.5, 0.1756], ["C", 0.1667, 0.8333, 0.1756], ["C", 0.0, 0.0, 0.1756], ["C", 0.1667, 0.3333, 0.1756], ["C", 0.3333, 0.6667, 0.1756], ["C", 0.3333, 0.1667, 0.1756], ["C", 0.5, 0.5, 0.1756], ["C", 0.6667, 0.8333, 0.1756], ["C", 0.5, 1.0, 0.1756], ["C", 0.6667, 0.3333, 0.1756], ["C", 0.8333, 0.6667, 0.1756], ["C", 0.8333, 0.1667, 0.1756], ["Si", 1.0, 0.5, 0.2163], ["Si", 0.1667, 0.8333, 0.2163], ["Si", 0.0, 0.0, 0.2163], ["Si", 0.1667, 0.3333, 0.2163], ["Si", 0.3333, 0.6667, 0.2163], ["Si", 0.3333, 0.1667, 0.2163], ["Si", 0.5, 0.5, 0.2163], ["Si", 0.6667, 0.8333, 0.2163], ["Si", 0.5, 1.0, 0.2163], ["Si", 0.6667, 0.3333, 0.2163], ["Si", 0.8333, 0.6667, 0.2163], ["Si", 0.8333, 0.1667, 0.2163], ["C", 0.1667, 0.6667, 0.2299], ["C", 0.3333, 0.0, 0.2299], ["C", 0.1667, 0.1667, 0.2299], ["C", 0.3333, 0.5, 0.2299], ["C", 0.5, 0.8333, 0.2299], ["C", 0.5, 0.3333, 0.2299], ["C", 0.6667, 0.6667, 0.2299], ["C", 0.8333, 0.0, 0.2299], ["C", 0.6667, 0.1667, 0.2299], ["C", 0.8333, 0.5, 0.2299], ["C", 0.0, 0.8333, 0.2299], ["C", 0.0, 0.3333, 0.2299], ["H", 0.1667, 0.6667, 0.2529], ["H", 0.3333, 0.0, 0.2529], ["H", 0.1667, 0.1667, 0.2529], ["H", 0.3333, 0.5, 0.2529], ["H", 0.5, 0.8333, 0.2529], ["H", 0.5, 0.3333, 0.2529], ["H", 0.6667, 0.6667, 0.2529], ["H", 0.8333, 0.0, 0.2529], ["H", 0.6667, 0.1667, 0.2529], ["H", 0.8333, 0.5, 0.2529], ["H", 0.0, 0.8333, 0.2529], ["H", 0.0, 0.3333, 0.2529], ["O", 0.6256, 0.4718, 0.7375], ["In", 0.1308, 0.2031, 0.8716], ["La", 0.8063, 0.5368, 0.9303], ["O", 0.7984, 0.7314, 0.679], ["In", 0.7405, 0.9358, 0.9511], ["O", 0.3805, 0.9351, 0.8148], ["O", 0.1834, 0.3563, 0.9657], ["In", 0.1626, 0.1621, 0.7642], ["O", 0.6761, 0.8464, 0.6235], ["O", 0.1409, 0.5167, 0.6835], ["O", 0.399, 0.4102, 0.6783], ["O", 0.061, 0.9093, 0.7387], ["In", 0.9245, 0.8984, 0.8036], ["La", 0.8979, 0.4978, 0.6678], ["In", 0.5964, 0.4894, 0.8716], ["O", 0.3802, 0.658, 0.8093], ["O", 0.2197, 0.3619, 0.793], ["In", 0.263, 0.0298, 0.8332], ["O", 0.028, 0.7418, 0.9105], ["O", 0.8217, 0.156, 0.6223], ["O", 0.0963, 0.816, 0.683], ["O", 0.8437, 0.1701, 0.9647], ["In", 0.2916, 0.5054, 0.6554], ["In", 0.4039, 0.4084, 0.8157], ["O", 0.3258, 0.5579, 0.9121], ["O", 0.6167, 0.5345, 0.8275], ["O", 0.7168, 0.0072, 0.9123], ["In", 0.7582, 0.0741, 0.7513], ["O", 0.6611, 0.3252, 0.6256], ["O", 0.6009, 0.1539, 0.7469], ["O", 0.1329, 0.0719, 0.8055], ["In", 0.9501, 0.7685, 0.8722], ["O", 0.3374, 0.8586, 0.7185], ["O", 0.678, 0.0587, 0.7954], ["O", 0.4665, 0.7006, 0.6731], ["In", 0.6718, 0.151, 0.6531], ["O", 0.9956, 0.5049, 0.8194], ["O", 0.7752, 0.9097, 0.8305], ["O", 0.5416, 0.3805, 0.91], ["O", 0.8461, 0.7027, 0.7827], ["In", 0.0414, 0.3248, 0.7084], ["O", 0.7027, 0.892, 0.7299], ["O", 0.9826, 0.0001, 0.9638], ["O", 0.1488, 0.2452, 0.9155], ["O", 0.9673, 0.9751, 0.882], ["O", 0.5283, 0.8187, 0.863], ["In", 0.1246, 0.7477, 0.7335], ["In", 0.3605, 0.6112, 0.8694], ["O", 0.345, 0.6801, 0.9661], ["In", 0.5597, 0.8637, 0.8191], ["O", 0.6744, 0.3322, 0.9635], ["In", 0.48, 0.1095, 0.7103], ["In", 0.1599, 0.0344, 0.7015], ["O", 0.3232, 0.172, 0.6232], ["O", 0.1542, 0.8338, 0.6238], ["O", 0.1625, 0.3352, 0.6252], ["La", 0.2425, 0.7264, 0.9285], ["In", 0.2876, 0.554, 0.7673], ["O", 0.7317, 0.6965, 0.8893], ["In", 0.4719, 0.296, 0.6531], ["In", 0.6323, 0.6844, 0.6514], ["O", 0.9354, 0.0719, 0.7727], ["In", 0.9808, 0.83, 0.6486], ["O", 0.0537, 0.1431, 0.6884], ["In", 0.7428, 0.8971, 0.8777], ["In", 0.4194, 0.4113, 0.7224], ["O", 0.058, 0.8107, 0.832], ["In", 0.987, 0.1711, 0.6484], ["La", 0.7922, 0.7261, 0.7323], ["O", 0.3494, 0.9673, 0.9149], ["O", 0.0072, 0.5026, 0.9629], ["La", 0.1518, 0.0028, 0.9265], ["O", 0.5224, 0.0009, 0.9652], ["O", 0.1677, 0.8422, 0.9644], ["O", 0.0084, 0.2804, 0.8517], ["O", 0.9939, 0.5008, 0.6248], ["O", 0.4974, 0.5008, 0.6253], ["O", 0.8222, 0.6592, 0.6244], ["In", 0.8133, 0.544, 0.8136], ["O", 0.3572, 0.4179, 0.859], ["O", 0.7466, 0.3522, 0.7897], ["La", 0.9481, 0.2704, 0.8041], ["O", 0.9192, 0.3925, 0.9082], ["O", 0.5132, 0.513, 0.9645], ["O", 0.335, 0.1777, 0.9618], ["O", 0.1685, 0.659, 0.7703], ["La", 0.3231, 0.8438, 0.6595], ["In", 0.5419, 0.1482, 0.7911], ["O", 0.9938, 0.0024, 0.6246], ["O", 0.4258, 0.2242, 0.8114], ["O", 0.8356, 0.6825, 0.9658], ["O", 0.8824, 0.2624, 0.6745], ["O", 0.8246, 0.5277, 0.8614], ["O", 0.3243, 0.1811, 0.7339], ["O", 0.3433, 0.0879, 0.6769], ["O", 0.3223, 0.665, 0.6242], ["O", 0.9034, 0.2952, 0.7438], ["O", 0.6354, 0.2981, 0.6822], ["In", 0.9852, 0.4603, 0.8663], ["O", 0.257, 0.1069, 0.8724], ["In", 0.1945, 0.7087, 0.8167], ["In", 0.0165, 0.3225, 0.9376], ["In", 0.3628, 0.4012, 0.9332], ["O", 0.4589, 0.6202, 0.7391], ["O", 0.4984, 0.0063, 0.6247], ["O", 0.1908, 0.6489, 0.8627], ["La", 0.5659, 0.1382, 0.9257], ["In", 0.7664, 0.3918, 0.7445], ["In", 0.4993, 0.8009, 0.7123], ["O", 0.5612, 0.9967, 0.685], ["O", 0.2034, 0.3558, 0.7377], ["O", 0.9204, 0.5746, 0.7215]]}, "structure_after_r2scan": {"lattice_angstrom": [[9.228, 5.328, 0.0], [-9.228, 5.328, 0.0], [0.0, 0.0, 46.557]], "sites_fractional": [["Si", 0.9979, 0.4995, 0.59], ["Si", 0.1641, 0.8316, 0.5883], ["Si", 0.9965, 0.9965, 0.5882], ["Si", 0.1632, 0.3305, 0.5888], ["Si", 0.3292, 0.6631, 0.589], ["Si", 0.3293, 0.1648, 0.5889], ["Si", 0.4969, 0.4973, 0.5894], ["Si", 0.6653, 0.8343, 0.589], ["Si", 0.4966, 0.9984, 0.5892], ["Si", 0.664, 0.3298, 0.5901], ["Si", 0.828, 0.6615, 0.5885], ["Si", 0.8297, 0.1635, 0.5871], ["C", 0.1639, 0.6646, 0.5752], ["C", 0.3306, 0.9983, 0.5751], ["C", 0.1621, 0.1638, 0.5751], ["C", 0.3303, 0.4965, 0.5756], ["C", 0.4965, 0.8312, 0.5756], ["C", 0.4984, 0.3318, 0.5758], ["C", 0.6626, 0.6644, 0.5755], ["C", 0.8317, 0.998, 0.5745], ["C", 0.6631, 0.1643, 0.5752], ["C", 0.8297, 0.4962, 0.5757], ["C", 0.9957, 0.8297, 0.5753], ["C", 0.9977, 0.3322, 0.5754], ["Si", 0.1664, 0.6665, 0.5349], ["Si", 0.3333, 0.9998, 0.5348], ["Si", 0.1659, 0.1664, 0.5347], ["Si", 0.333, 0.4994, 0.5349], ["Si", 0.4994, 0.8332, 0.535], ["Si", 0.5004, 0.3335, 0.5351], ["Si", 0.6659, 0.6663, 0.5349], ["Si", 0.8334, 0.9997, 0.5344], ["Si", 0.6659, 0.1665, 0.5348], ["Si", 0.8328, 0.4992, 0.5351], ["Si", 0.9994, 0.8328, 0.5347], ["Si", 0.0001, 0.3337, 0.5348], ["C", 0.1667, 0.5, 0.5211], ["C", 0.3333, 0.8333, 0.5211], ["C", 0.1667, 1.0, 0.5211], ["C", 0.3333, 0.3333, 0.5211], ["C", 0.5, 0.6667, 0.5211], ["C", 0.5, 0.1667, 0.5211], ["C", 0.6667, 0.5, 0.5211], ["C", 0.8333, 0.8333, 0.5211], ["C", 0.6667, 1.0, 0.5211], ["C", 0.8333, 0.3333, 0.5211], ["C", 0.0, 0.6667, 0.5211], ["C", 0.0, 0.1667, 0.5211], ["Si", 0.1667, 0.5, 0.4804], ["Si", 0.3333, 0.8333, 0.4804], ["Si", 0.1667, 1.0, 0.4804], ["Si", 0.3333, 0.3333, 0.4804], ["Si", 0.5, 0.6667, 0.4804], ["Si", 0.5, 0.1667, 0.4804], ["Si", 0.6667, 0.5, 0.4804], ["Si", 0.8333, 0.8333, 0.4804], ["Si", 0.6667, 1.0, 0.4804], ["Si", 0.8333, 0.3333, 0.4804], ["Si", 0.0, 0.6667, 0.4804], ["Si", 0.0, 0.1667, 0.4804], ["C", 0.1667, 0.6667, 0.4669], ["C", 0.3333, 0.0, 0.4669], ["C", 0.1667, 0.1667, 0.4669], ["C", 0.3333, 0.5, 0.4669], ["C", 0.5, 0.8333, 0.4669], ["C", 0.5, 0.3333, 0.4669], ["C", 0.6667, 0.6667, 0.4669], ["C", 0.8333, 0.0, 0.4669], ["C", 0.6667, 0.1667, 0.4669], ["C", 0.8333, 0.5, 0.4669], ["C", 0.0, 0.8333, 0.4669], ["C", 0.0, 0.3333, 0.4669], ["Si", 0.1667, 0.6667, 0.4264], ["Si", 0.3333, 0.0, 0.4264], ["Si", 0.1667, 0.1667, 0.4264], ["Si", 0.3333, 0.5, 0.4264], ["Si", 0.5, 0.8333, 0.4264], ["Si", 0.5, 0.3333, 0.4264], ["Si", 0.6667, 0.6667, 0.4264], ["Si", 0.8333, 0.0, 0.4264], ["Si", 0.6667, 0.1667, 0.4264], ["Si", 0.8333, 0.5, 0.4264], ["Si", 0.0, 0.8333, 0.4264], ["Si", 0.0, 0.3333, 0.4264], ["C", 1.0, 0.5, 0.413], ["C", 0.1667, 0.8333, 0.413], ["C", 0.0, 0.0, 0.413], ["C", 0.1667, 0.3333, 0.413], ["C", 0.3333, 0.6667, 0.413], ["C", 0.3333, 0.1667, 0.413], ["C", 0.5, 0.5, 0.413], ["C", 0.6667, 0.8333, 0.413], ["C", 0.5, 1.0, 0.413], ["C", 0.6667, 0.3333, 0.413], ["C", 0.8333, 0.6667, 0.413], ["C", 0.8333, 0.1667, 0.413], ["Si", 1.0, 0.5, 0.3723], ["Si", 0.1667, 0.8333, 0.3723], ["Si", 0.0, 0.0, 0.3723], ["Si", 0.1667, 0.3333, 0.3723], ["Si", 0.3333, 0.6667, 0.3723], ["Si", 0.3333, 0.1667, 0.3723], ["Si", 0.5, 0.5, 0.3723], ["Si", 0.6667, 0.8333, 0.3723], ["Si", 0.5, 1.0, 0.3723], ["Si", 0.6667, 0.3333, 0.3723], ["Si", 0.8333, 0.6667, 0.3723], ["Si", 0.8333, 0.1667, 0.3723], ["C", 0.1667, 0.6667, 0.3587], ["C", 0.3333, 0.0, 0.3587], ["C", 0.1667, 0.1667, 0.3587], ["C", 0.3333, 0.5, 0.3587], ["C", 0.5, 0.8333, 0.3587], ["C", 0.5, 0.3333, 0.3587], ["C", 0.6667, 0.6667, 0.3587], ["C", 0.8333, 0.0, 0.3587], ["C", 0.6667, 0.1667, 0.3587], ["C", 0.8333, 0.5, 0.3587], ["C", 0.0, 0.8333, 0.3587], ["C", 0.0, 0.3333, 0.3587], ["H", 0.1667, 0.6667, 0.3358], ["H", 0.3333, 0.0, 0.3358], ["H", 0.1667, 0.1667, 0.3358], ["H", 0.3333, 0.5, 0.3358], ["H", 0.5, 0.8333, 0.3358], ["H", 0.5, 0.3333, 0.3358], ["H", 0.6667, 0.6667, 0.3358], ["H", 0.8333, 0.0, 0.3358], ["H", 0.6667, 0.1667, 0.3358], ["H", 0.8333, 0.5, 0.3358], ["H", 0.0, 0.8333, 0.3358], ["H", 0.0, 0.3333, 0.3358], ["Si", 0.0048, 0.5033, 0.9976], ["Si", 0.1693, 0.8355, 0.9988], ["Si", 0.0017, 0.0026, 0.9987], ["Si", 0.1731, 0.3387, 0.9999], ["Si", 0.3394, 0.6712, 0.9998], ["Si", 0.3371, 0.1699, 0.9964], ["Si", 0.5052, 0.5034, 0.9983], ["Si", 0.6695, 0.8351, 0.0014], ["Si", 0.5055, 0.0007, 0.9994], ["Si", 0.6702, 0.334, 0.9982], ["Si", 0.8382, 0.6719, 0.9993], ["Si", 0.8382, 0.1698, 0.9996], ["C", 0.1675, 0.6669, 0.0132], ["C", 0.3365, 0.0021, 0.0121], ["C", 0.1695, 0.1678, 0.0125], ["C", 0.3374, 0.5017, 0.0138], ["C", 0.5019, 0.8345, 0.0147], ["C", 0.5012, 0.333, 0.0124], ["C", 0.6684, 0.667, 0.0135], ["C", 0.8363, 0.0026, 0.0143], ["C", 0.6696, 0.1677, 0.0135], ["C", 0.8356, 0.5007, 0.0125], ["C", 0.0024, 0.8356, 0.0137], ["C", 0.0029, 0.3355, 0.013], ["Si", 0.167, 0.667, 0.0535], ["Si", 0.3344, 0.0013, 0.053], ["Si", 0.1679, 0.1671, 0.0532], ["Si", 0.3349, 0.5009, 0.0538], ["Si", 0.5008, 0.834, 0.0543], ["Si", 0.5004, 0.3334, 0.0531], ["Si", 0.6672, 0.667, 0.0538], ["Si", 0.8344, 0.001, 0.0542], ["Si", 0.6677, 0.1675, 0.0537], ["Si", 0.8344, 0.5005, 0.0532], ["Si", 0.0011, 0.8344, 0.0537], ["Si", 0.0008, 0.3343, 0.0535], ["C", 0.1667, 0.5, 0.0675], ["C", 0.3333, 0.8333, 0.0675], ["C", 0.1667, 1.0, 0.0675], ["C", 0.3333, 0.3333, 0.0675], ["C", 0.5, 0.6667, 0.0675], ["C", 0.5, 0.1667, 0.0675], ["C", 0.6667, 0.5, 0.0675], ["C", 0.8333, 0.8333, 0.0675], ["C", 0.6667, 1.0, 0.0675], ["C", 0.8333, 0.3333, 0.0675], ["C", 0.0, 0.6667, 0.0675], ["C", 0.0, 0.1667, 0.0675], ["Si", 0.1667, 0.5, 0.1082], ["Si", 0.3333, 0.8333, 0.1082], ["Si", 0.1667, 1.0, 0.1082], ["Si", 0.3333, 0.3333, 0.1082], ["Si", 0.5, 0.6667, 0.1082], ["Si", 0.5, 0.1667, 0.1082], ["Si", 0.6667, 0.5, 0.1082], ["Si", 0.8333, 0.8333, 0.1082], ["Si", 0.6667, 1.0, 0.1082], ["Si", 0.8333, 0.3333, 0.1082], ["Si", 0.0, 0.6667, 0.1082], ["Si", 0.0, 0.1667, 0.1082], ["C", 0.1667, 0.6667, 0.1217], ["C", 0.3333, 0.0, 0.1217], ["C", 0.1667, 0.1667, 0.1217], ["C", 0.3333, 0.5, 0.1217], ["C", 0.5, 0.8333, 0.1217], ["C", 0.5, 0.3333, 0.1217], ["C", 0.6667, 0.6667, 0.1217], ["C", 0.8333, 0.0, 0.1217], ["C", 0.6667, 0.1667, 0.1217], ["C", 0.8333, 0.5, 0.1217], ["C", 0.0, 0.8333, 0.1217], ["C", 0.0, 0.3333, 0.1217], ["Si", 0.1667, 0.6667, 0.1623], ["Si", 0.3333, 0.0, 0.1623], ["Si", 0.1667, 0.1667, 0.1623], ["Si", 0.3333, 0.5, 0.1623], ["Si", 0.5, 0.8333, 0.1623], ["Si", 0.5, 0.3333, 0.1623], ["Si", 0.6667, 0.6667, 0.1623], ["Si", 0.8333, 0.0, 0.1623], ["Si", 0.6667, 0.1667, 0.1623], ["Si", 0.8333, 0.5, 0.1623], ["Si", 0.0, 0.8333, 0.1623], ["Si", 0.0, 0.3333, 0.1623], ["C", 1.0, 0.5, 0.1756], ["C", 0.1667, 0.8333, 0.1756], ["C", 0.0, 0.0, 0.1756], ["C", 0.1667, 0.3333, 0.1756], ["C", 0.3333, 0.6667, 0.1756], ["C", 0.3333, 0.1667, 0.1756], ["C", 0.5, 0.5, 0.1756], ["C", 0.6667, 0.8333, 0.1756], ["C", 0.5, 1.0, 0.1756], ["C", 0.6667, 0.3333, 0.1756], ["C", 0.8333, 0.6667, 0.1756], ["C", 0.8333, 0.1667, 0.1756], ["Si", 1.0, 0.5, 0.2163], ["Si", 0.1667, 0.8333, 0.2163], ["Si", 0.0, 0.0, 0.2163], ["Si", 0.1667, 0.3333, 0.2163], ["Si", 0.3333, 0.6667, 0.2163], ["Si", 0.3333, 0.1667, 0.2163], ["Si", 0.5, 0.5, 0.2163], ["Si", 0.6667, 0.8333, 0.2163], ["Si", 0.5, 1.0, 0.2163], ["Si", 0.6667, 0.3333, 0.2163], ["Si", 0.8333, 0.6667, 0.2163], ["Si", 0.8333, 0.1667, 0.2163], ["C", 0.1667, 0.6667, 0.2299], ["C", 0.3333, 0.0, 0.2299], ["C", 0.1667, 0.1667, 0.2299], ["C", 0.3333, 0.5, 0.2299], ["C", 0.5, 0.8333, 0.2299], ["C", 0.5, 0.3333, 0.2299], ["C", 0.6667, 0.6667, 0.2299], ["C", 0.8333, 0.0, 0.2299], ["C", 0.6667, 0.1667, 0.2299], ["C", 0.8333, 0.5, 0.2299], ["C", 0.0, 0.8333, 0.2299], ["C", 0.0, 0.3333, 0.2299], ["H", 0.1667, 0.6667, 0.2529], ["H", 0.3333, 0.0, 0.2529], ["H", 0.1667, 0.1667, 0.2529], ["H", 0.3333, 0.5, 0.2529], ["H", 0.5, 0.8333, 0.2529], ["H", 0.5, 0.3333, 0.2529], ["H", 0.6667, 0.6667, 0.2529], ["H", 0.8333, 0.0, 0.2529], ["H", 0.6667, 0.1667, 0.2529], ["H", 0.8333, 0.5, 0.2529], ["H", 0.0, 0.8333, 0.2529], ["H", 0.0, 0.3333, 0.2529], ["O", 0.6214, 0.4441, 0.7358], ["In", 0.1289, 0.1828, 0.871], ["La", 0.8031, 0.5241, 0.9309], ["O", 0.805, 0.7244, 0.679], ["In", 0.6924, 0.923, 0.9506], ["O", 0.3733, 0.9123, 0.8134], ["O", 0.1806, 0.3503, 0.9651], ["In", 0.1659, 0.145, 0.7667], ["O", 0.6739, 0.8448, 0.6236], ["O", 0.1441, 0.4931, 0.6829], ["O", 0.3866, 0.3767, 0.6784], ["O", 0.0513, 0.8722, 0.7374], ["In", 0.9146, 0.8725, 0.8029], ["La", 0.8994, 0.4802, 0.668], ["In", 0.5912, 0.4698, 0.871], ["O", 0.3778, 0.637, 0.8079], ["O", 0.2128, 0.3406, 0.7935], ["In", 0.2538, 0.0049, 0.8315], ["O", 0.0193, 0.7242, 0.9097], ["O", 0.8254, 0.1544, 0.6221], ["O", 0.092, 0.7788, 0.6815], ["O", 0.8376, 0.1603, 0.9643], ["In", 0.3001, 0.4883, 0.6542], ["In", 0.395, 0.3807, 0.816], ["O", 0.3199, 0.5428, 0.9124], ["O", 0.6085, 0.4971, 0.8265], ["O", 0.6991, 0.9941, 0.9103], ["In", 0.7564, 0.0492, 0.7505], ["O", 0.6603, 0.3195, 0.6257], ["O", 0.5961, 0.1257, 0.7458], ["O", 0.1145, 0.0538, 0.8084], ["In", 0.943, 0.7472, 0.8709], ["O", 0.3343, 0.8319, 0.7177], ["O", 0.6717, 0.0323, 0.7943], ["O", 0.471, 0.6776, 0.6727], ["In", 0.6706, 0.1308, 0.653], ["O", 0.99, 0.4773, 0.8184], ["O", 0.7679, 0.8842, 0.8303], ["O", 0.536, 0.3638, 0.9098], ["O", 0.8373, 0.6763, 0.7825], ["In", 0.0417, 0.3023, 0.7083], ["O", 0.6969, 0.8643, 0.7301], ["O", 0.9888, 0.9993, 0.9644], ["O", 0.144, 0.2282, 0.9149], ["O", 0.9649, 0.9564, 0.881], ["O", 0.5237, 0.801, 0.8623], ["In", 0.1201, 0.717, 0.7314], ["In", 0.3576, 0.5952, 0.87], ["O", 0.3494, 0.6804, 0.9658], ["In", 0.5548, 0.8398, 0.8185], ["O", 0.6704, 0.3253, 0.9635], ["In", 0.4743, 0.0808, 0.7095], ["In", 0.1531, 0.0089, 0.7025], ["O", 0.318, 0.1656, 0.623], ["O", 0.1584, 0.831, 0.6233], ["O", 0.1586, 0.3264, 0.6246], ["La", 0.2275, 0.705, 0.9288], ["In", 0.284, 0.5297, 0.7668], ["O", 0.725, 0.6784, 0.8872], ["In", 0.4683, 0.2716, 0.6533], ["In", 0.6435, 0.6805, 0.6498], ["O", 0.9332, 0.0462, 0.7714], ["In", 0.9862, 0.8205, 0.6483], ["O", 0.0499, 0.1187, 0.6881], ["In", 0.7384, 0.8818, 0.8778], ["In", 0.4133, 0.3833, 0.7221], ["O", 0.0523, 0.7857, 0.8308], ["In", 0.9881, 0.1587, 0.6481], ["La", 0.7858, 0.6987, 0.7318], ["O", 0.3323, 0.9495, 0.9154], ["O", 0.0063, 0.4981, 0.9625], ["La", 0.1291, 0.9796, 0.9282], ["O", 0.5244, 0.9962, 0.965], ["O", 0.163, 0.8321, 0.9645], ["O", 0.0017, 0.258, 0.8521], ["O", 0.996, 0.5015, 0.6247], ["O", 0.4936, 0.4963, 0.6252], ["O", 0.8199, 0.657, 0.6239], ["In", 0.8088, 0.5172, 0.8129], ["O", 0.3566, 0.4047, 0.8591], ["O", 0.7379, 0.3238, 0.7893], ["La", 0.9402, 0.2395, 0.8047], ["O", 0.923, 0.3847, 0.9081], ["O", 0.5107, 0.5067, 0.9639], ["O", 0.3348, 0.1713, 0.9611], ["O", 0.1646, 0.6342, 0.7691], ["La", 0.32, 0.8212, 0.6585], ["In", 0.5342, 0.1213, 0.7897], ["O", 0.9924, 0.992, 0.6243], ["O", 0.3999, 0.1923, 0.8037], ["O", 0.837, 0.6778, 0.9651], ["O", 0.8807, 0.2425, 0.6751], ["O", 0.8202, 0.5063, 0.8607], ["O", 0.315, 0.1521, 0.7345], ["O", 0.333, 0.0604, 0.677], ["O", 0.3214, 0.6544, 0.6239], ["O", 0.8997, 0.2697, 0.7432], ["O", 0.6287, 0.2707, 0.682], ["In", 0.9821, 0.441, 0.8658], ["O", 0.2695, 0.1044, 0.8691], ["In", 0.1893, 0.6828, 0.8155], ["In", 0.0097, 0.3027, 0.9372], ["In", 0.356, 0.3856, 0.9337], ["O", 0.4549, 0.5932, 0.7384], ["O", 0.4942, 0.0002, 0.6245], ["O", 0.1867, 0.6282, 0.8612], ["La", 0.5389, 0.1327, 0.9254], ["In", 0.7606, 0.3625, 0.7439], ["In", 0.4956, 0.7743, 0.7118], ["O", 0.559, 0.9719, 0.6843], ["O", 0.2006, 0.3314, 0.7381], ["O", 0.9144, 0.5444, 0.7208]]}, "definitions": "The barrier for holes is the channel's valence edge less the insulator's, and that for electrons is the insulator's conduction edge less the channel's. By our own rule, the glass's valence edge passes over one filled level for every 20 anions, which in oxides usually puts it 0.2 to 0.7 eV under the highest, and with nitrogen can put it further. Its conduction edge passes over up to as many empty levels that are spread over fewer than ten atoms.", "run_times": ["r²SCAN and HSE06 on the channel's crystal (8 atoms): 8 s on 16 vCPUs (Intel Xeon).", "melt, quench and vibrations of the glass with PET-MAD, 6 runs (110 atoms): 834 to 1,153 s each on 4 vCPUs (Intel Xeon).", "r²SCAN relaxation of the glass in the DFT code, 6 runs (110 atoms): 163 to 472 s each on 16 vCPUs (AMD EPYC, Intel Xeon).", "levels of the glass in the DFT code, once with HSE06 and twice with dielectric-dependent PBE0, 6 runs (110 atoms): 335 to 518 s each on 16 vCPUs (AMD EPYC).", "melt and quench of the insulator on the channel with PET-MAD, 10 runs (280 atoms): 1,301 to 2,198 s each on 16 vCPUs (AMD EPYC).", "r²SCAN relaxation of the stack in the DFT code, 10 runs (376 atoms): 198 to 679 s each on 16 vCPUs (AMD EPYC, Intel Xeon)."]}